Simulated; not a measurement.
{"material": "amorphous Sb₁₉Ge₁₂Te₃₈Se₃₁", "nominal_atomic_percent": {"Ge": 12.0, "Sb": 19.0, "Se": 31.0, "Te": 38.0}, "how_its_cells_were_made": "A learned potential (a NEP) cooled 6 melts of about 100 atoms (starting temperature 1200 K) at 0.7 K/ps, under 0.3 GPa, and another, PET-MAD, annealed them. VASP, in r²SCAN+rVV10 without spin, then relaxed each glass's atoms and volume at 0 K. The melts were cooled under a load, which was chosen to bring six trial glasses near their measured densities. So fast a quench leaves more disorder than a real glass has, and the composition may really crystallise or unmix.", "cell": "Number 1 of 6. One cell's values scatter about the glass's.", "atoms_in_the_cell": {"Ge": 12, "Sb": 18, "Se": 30, "Te": 37}, "structure": {"method": "A learned potential's quench, last relaxed in r²SCAN+rVV10 by our DFT code.", "cubic_cell_side_angstrom": 14.75, "positions_angstrom": {"Ge": [[1.11, 10.39, 9.47], [4.01, 1.41, 14.67], [6.33, 14.38, 11.94], [8.18, 9.83, 5.39], [11.67, 0.33, 14.48], [13.71, 1.3, 2.77], [9.34, 7.67, 11.83], [11.94, 12.57, 2.76], [0.55, 13.02, 4.2], [0.92, 3.7, 10.56], [8.54, 8.67, 9.68], [2.96, 6.49, 8.91]], "Sb": [[11.09, 9.77, 0.08], [14.67, 4.13, 6.85], [3.55, 14.23, 6.63], [5.77, 4.76, 0.92], [6.71, 14.32, 4.58], [12.21, 8.08, 9.5], [11.85, 3.89, 9.59], [8.79, 6.59, 3.43], [12.04, 14.49, 6.43], [3.81, 1.73, 10.58], [0.97, 3.09, 13.99], [0.79, 7.84, 5.74], [13.71, 5.44, 2.93], [9.21, 3.14, 1.03], [9.49, 1.86, 11.86], [8.72, 11.91, 11.63], [3.06, 8.32, 11.52], [8.03, 7.13, 7.5]], "Se": [[1.69, 2.19, 8.88], [2.65, 7.63, 14.39], [10.45, 10.0, 9.16], [12.37, 2.94, 7.09], [8.1, 14.34, 10.38], [10.65, 6.08, 8.76], [5.77, 12.89, 6.56], [0.58, 14.38, 2.22], [2.73, 12.37, 4.92], [6.92, 2.49, 1.97], [10.89, 4.17, 12.45], [7.09, 12.77, 13.5], [9.52, 0.46, 0.68], [4.33, 13.87, 10.74], [8.84, 12.05, 6.09], [2.11, 0.69, 13.49], [10.01, 8.44, 5.85], [5.69, 1.63, 8.71], [8.29, 6.1, 0.92], [13.07, 13.13, 0.05], [14.09, 2.62, 11.92], [12.96, 2.18, 0.63], [9.77, 2.36, 9.34], [14.6, 14.31, 6.07], [6.37, 8.97, 6.63], [13.44, 6.31, 5.85], [3.39, 3.26, 1.23], [11.58, 0.33, 12.12], [9.99, 11.44, 1.75], [11.71, 7.78, 12.05]], "Te": [[5.95, 2.07, 12.93], [5.75, 6.77, 12.23], [4.87, 8.38, 3.32], [1.32, 9.47, 1.06], [3.32, 9.27, 8.6], [13.23, 12.51, 9.29], [8.54, 0.94, 6.32], [5.45, 5.69, 3.61], [0.31, 9.29, 11.69], [8.46, 5.27, 12.33], [5.31, 3.63, 7.21], [1.15, 13.01, 9.88], [11.4, 0.81, 3.9], [8.18, 3.52, 5.51], [2.76, 5.95, 6.28], [11.34, 11.71, 5.47], [3.33, 12.22, 1.52], [5.25, 7.82, 0.05], [14.07, 10.8, 3.52], [0.53, 3.13, 3.77], [10.28, 4.03, 3.68], [2.1, 11.6, 13.8], [4.5, 1.38, 4.74], [5.2, 14.2, 1.14], [4.34, 10.69, 12.4], [2.71, 4.59, 12.23], [1.27, 7.1, 3.01], [14.09, 5.9, 0.02], [6.77, 10.58, 10.03], [11.31, 6.02, 0.36], [8.51, 9.39, 13.64], [11.34, 7.7, 2.68], [7.32, 9.69, 2.87], [5.72, 5.79, 9.05], [14.11, 10.54, 7.51], [12.2, 11.6, 12.95], [14.66, 5.75, 9.31]]}}, "density": {"method": "The volume that VASP's r²SCAN+rVV10 gave after the learned potential's quench.", "known_error": "It was about 4% under the measured density in 32 chalcogenide glasses and films.", "g_per_cm3": 5.25}, "thermal_conductivity": {"method": "Calculated by the harmonic theory of Allen and Feldman, in r²SCAN+rVV10 without spin, by our plane-wave PAW DFT code. That relaxed the cell's atoms again at its volume, to 0.003 eV/Å, and found its force constants by perturbation theory, at 300 eV and Γ. They were interpolated to 4×4×4 wavevectors, with the long-ranged forces of the Born charges. A mode's diffusivity sums its couplings to the others by the heat flux, and we gave that sum's delta function a Gaussian's standard deviation of 0.32 meV, which is four spacings of the lower half of the modes. The modes have Bose–Einstein statistics, and the structure is frozen at every temperature. Anharmonicity, the long free paths of sound waves, any electrons' heat and a film's interfaces are left out.", "known_error": "It usually reads low, and it failed its check on changes. For about 35 chalcogenide glasses and films at room temperature, it gave a median of about 0.75 of the measured value, and 0.6 to 1.15 for eight in ten. Most bulk selenides read about 0.7, as did Ge₂Sb₂Te₅, the best-measured film, while one laboratory's films and two Te-rich glasses mostly read high. It followed the changes among bulk Ge–Ga–Se glasses, but among like tellurides it did worse than assuming none. Other temperatures are unchecked, and many such glasses soften or crystallise below 600 K.", "cautions": ["Some of these results are doubtful; see the notes after them."], "at_300_k_w_per_m_k": 0.146, "along_x_y_and_z_at_300_k_w_per_m_k": [0.155, 0.139, 0.142], "by_temperature_w_per_m_k": {"100 K": 0.135, "150 K": 0.141, "200 K": 0.144, "250 K": 0.145, "300 K": 0.146, "400 K": 0.146, "500 K": 0.147, "600 K": 0.147}, "notes_on_the_results": {"cautions": ["In this cell, some interpolated modes away from Γ are imaginary, and are left out."]}}, "dielectric_response": {"method": "Perturbation theory in r²SCAN+rVV10 by our DFT code, on one shifted k-point, with the ions' part from the harmonic modes at Γ. One soft mode can dominate that part in a cell.", "known_error": "These weren't checked against measurements, and defect levels in a quenched cell's gap can inflate them. In 99 chalcogenide cells the electronic constant was a median 6% above that of a method in VASP, and the static one 9%. In this cell, the program warned that the k-points may be too few for this response.", "electronic_dielectric_constant": 13.3, "static_dielectric_constant": 33.3, "mean_born_charges_e": {"Ge": 2.34, "Sb": 3.43, "Se": -2.05, "Te": -0.77}}, "run_times": ["r²SCAN+rVV10 relaxation, perturbation theory with a field and Allen–Feldman sums in our DFT code (97 atoms): 1,175 s on 16 vCPUs (AMD EPYC)."]}